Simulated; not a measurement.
{"formula": "Ca3SiP4", "space_group": "Pnma", "property": "effective masses", "method": {"name": "r²SCAN without spin–orbit coupling or phonons, as the bare bands' conductivity masses, averaged over each edge's carriers at 300 K", "program": "The DFT code and BoltzTraP2 26.3.1", "known_error": "In our tests against HSE06 with spin–orbit coupling, r²SCAN's mean masses were 8% off for the electrons of 12 semiconductors and 13% off for the holes of nine, which were mostly too light."}, "notes": ["A carrier's mass is the harmonic mean over directions.", "The distance to the next band is the least at one k-point, among the states within 0.1 eV of the edge.", "The remaining notes are on the crystal's structure and ground state.", "The gap in r²SCAN is typically 20 to 30% too narrow, by our tests."], "structure": {"cell": {"a": 7.767, "b": 9.811, "c": 9.167}, "sites": [["Ca", "4c", 0.163, 0.25, 0.0818], ["Ca", "8d", 0.0491, 0.5497, 0.3092], ["Si", "4c", 0.2658, 0.25, 0.5441], ["P", "4c", 0.039, 0.25, 0.3953], ["P", "4c", 0.1952, 0.25, 0.773], ["P", "8d", 0.1275, 0.5436, 0.9622]], "relaxed_in": "r²SCAN", "starting_structure": "a calculated one from the Alexandria database"}, "values": {"electron_mass_mₑ": 1.0, "electron_masses_by_direction_mₑ": {"along a": 0.62, "along b": 1.1, "along c": 2.2}, "electron_density_of_states_mass_mₑ": 1.4, "effective_density_of_conduction_states_at_300_K_per_cm3": 4.4e+19, "conduction_bottom_at": "Γ", "distance_to_the_next_conduction_band_eV": 0.06, "hole_mass_mₑ": 0.54, "hole_masses_by_direction_mₑ": {"along b": 0.23, "along c": 0.99, "along a": 5.6}, "hole_density_of_states_mass_mₑ": 1.4, "effective_density_of_valence_states_at_300_K_per_cm3": 4.3e+19, "valence_top_at": "Γ", "distance_to_the_next_valence_band_eV": 0.0}, "ground_state": {"method": "r²SCAN", "program": "dft", "energy_above_hull_meV_per_atom": 99, "magnetic_order": "none"}, "run_times": {"this_property": ["r²SCAN single point with band energies, 6 runs (32 atoms, 3×3×3 k-mesh): from 13 s (bands at 20 k-points) to 62 s (bands at 320 k-points) on 16 vCPUs (AMD EPYC), summing to 4.2 min.", "BoltzTraP2, band interpolation and Boltzmann transport (32 atoms, 10 bands, 625 irreducible k-points): 9 s on 4 vCPUs (AMD EPYC).", "Together these used 68 vCPU-minutes."]}}